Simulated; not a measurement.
{"material": "amorphous Si₉₅Mg₅ oxynitride with 13% N", "nominal_atomic_percent": {"Mg": 1.77, "N": 8.41, "O": 56.27, "Si": 33.56}, "how_its_cells_were_made": "The learned potential PET-MAD-S 1.6 cooled 6 melts of about 99 atoms (starting temperature 4000 to 4500 K) at 89 to 99 K/ps, with its pressure corrected to DFT's, to 45% of their starting temperature, and then to 300 K in a few ps. VASP, in r²SCAN+rVV10 without spin, then relaxed each glass's atoms and volume at 0 K. Springs kept the hot anions from pairing. So fast a quench leaves more disorder than a real glass has, and the composition may really crystallise or unmix.", "cell": "Number 6 of 6. One cell's values scatter about the glass's.", "atoms_in_the_cell": {"Mg": 2, "N": 8, "O": 56, "Si": 33}, "structure": {"method": "A learned potential's quench, last relaxed in r²SCAN+rVV10 by our DFT code.", "cubic_cell_side_angstrom": 11.174, "positions_angstrom": {"Mg": [[4.01, 1.2, 0.11], [8.16, 0.06, 7.08]], "N": [[5.96, 1.66, 0.09], [4.66, 1.54, 6.52], [7.54, 0.24, 2.17], [2.8, 2.42, 10.15], [5.72, 0.18, 4.28], [10.3, 2.98, 2.37], [10.28, 10.27, 1.63], [0.71, 0.96, 8.68]], "O": [[4.91, 8.15, 4.25], [1.02, 10.34, 10.77], [9.21, 1.2, 0.35], [0.13, 9.23, 8.61], [1.26, 8.5, 1.58], [3.23, 4.48, 0.79], [9.56, 4.0, 0.28], [3.01, 9.71, 3.65], [5.0, 4.02, 10.15], [3.6, 6.96, 1.64], [1.89, 0.77, 6.19], [7.64, 3.07, 1.7], [8.47, 11.04, 4.85], [7.06, 1.67, 6.33], [3.44, 9.52, 1.0], [3.72, 5.02, 3.34], [6.47, 10.36, 6.66], [3.95, 0.51, 2.09], [2.72, 5.15, 9.47], [10.64, 8.22, 10.99], [10.4, 0.27, 6.48], [7.77, 5.9, 0.05], [1.47, 11.13, 2.27], [0.44, 3.67, 9.3], [0.42, 5.06, 7.18], [6.71, 8.51, 9.52], [5.97, 2.27, 8.58], [7.54, 3.59, 9.95], [6.72, 7.27, 2.36], [5.59, 2.28, 2.71], [8.36, 5.31, 2.47], [6.07, 6.69, 7.47], [3.39, 1.8, 4.29], [9.41, 5.05, 9.04], [0.15, 2.69, 6.4], [2.51, 10.12, 8.51], [10.68, 0.93, 3.82], [9.06, 8.02, 9.08], [8.5, 10.58, 8.76], [2.49, 7.18, 4.38], [7.29, 9.08, 3.93], [2.62, 3.22, 6.62], [5.66, 5.17, 1.54], [6.61, 6.42, 4.93], [6.05, 4.18, 6.55], [0.44, 1.99, 0.06], [10.93, 9.81, 4.26], [0.21, 6.56, 9.19], [2.61, 7.44, 8.03], [4.67, 6.89, 9.65], [4.73, 8.92, 8.03], [2.36, 7.58, 10.59], [4.13, 5.75, 5.81], [8.26, 9.79, 11.17], [3.07, 9.13, 6.07], [1.65, 4.79, 4.96]], "Si": [[1.18, 3.97, 6.28], [10.28, 2.38, 0.83], [1.05, 10.47, 9.14], [5.63, 7.74, 8.64], [6.13, 2.85, 10.08], [2.99, 5.66, 4.64], [8.54, 4.73, 10.37], [2.69, 8.05, 0.91], [4.65, 1.23, 3.44], [5.85, 0.43, 5.97], [7.11, 5.91, 1.58], [3.41, 3.98, 10.41], [6.41, 7.7, 3.9], [6.71, 1.77, 1.6], [3.18, 8.92, 7.65], [2.92, 10.42, 2.25], [10.62, 7.97, 9.4], [0.04, 10.83, 2.94], [7.24, 10.69, 3.73], [0.19, 9.36, 0.65], [5.73, 5.76, 6.18], [11.02, 5.05, 8.7], [8.78, 10.93, 1.0], [1.15, 2.27, 9.81], [3.39, 8.5, 4.63], [10.09, 11.07, 4.92], [3.07, 6.72, 9.41], [8.12, 9.3, 9.59], [8.99, 3.88, 2.04], [5.92, 2.63, 7.04], [3.12, 1.82, 5.92], [4.08, 5.39, 1.81], [0.52, 1.2, 6.98]]}}, "density": {"method": "The volume that VASP's r²SCAN+rVV10 gave after the learned potential's quench.", "known_error": "It was 4% from the measured density (root mean square) in 45 oxide glasses and dense films.", "g_per_cm3": 2.36}, "thermal_conductivity": {"method": "Calculated by the harmonic theory of Allen and Feldman, in r²SCAN+rVV10 without spin, by our plane-wave PAW DFT code. That relaxed the cell's atoms again at its volume, to 0.003 eV/Å, and found its force constants by perturbation theory, at 500 eV and Γ. They were interpolated to 4×4×4 wavevectors, with the long-ranged forces of the Born charges. A mode's diffusivity sums its couplings to the others by the heat flux, and we gave that sum's delta function a Gaussian's standard deviation of 1.6 meV, which is four spacings of the lower half of the modes. The modes have Bose–Einstein statistics, and the structure is frozen at every temperature. Anharmonicity, the long free paths of sound waves, any electrons' heat and a film's interfaces are left out.", "known_error": "It usually reads low, and it failed its check on films. For about 55 bulk oxide glasses at room temperature, it gave a median 0.8 of the measured value, and 0.65 to 1.1 for eight in ten. About a quarter of those were measured as diffusivities, which we multiplied by our own heat capacities. For 19 oxide and nitride films the median was 0.8 too, but that range was 0.5 to 1.6, and it predicted the changes between one laboratory's films no better than assuming none. In–Zn and In–Ga–Zn oxides read 0.45 to 0.75, and no oxide of Hf or Zr could be checked. Other temperatures are nearly unchecked, and the cold values can be much lower still, as Si₃N₄'s was at 100 K.", "at_300_k_w_per_m_k": 0.878, "along_x_y_and_z_at_300_k_w_per_m_k": [0.87, 0.81, 0.954], "by_temperature_w_per_m_k": {"100 K": 0.397, "150 K": 0.576, "200 K": 0.707, "250 K": 0.804, "300 K": 0.878, "400 K": 0.982, "500 K": 1.05, "600 K": 1.09}}, "dielectric_response": {"method": "Perturbation theory in r²SCAN+rVV10 by our DFT code, on a shifted 2×2×2 mesh, with the ions' part from the harmonic modes at Γ. One soft mode can dominate that part in a cell.", "known_error": "These weren't themselves checked against measurements. In 356 oxide cells both constants were a median 2% above those of a method in VASP, whose static constant erred by about 25% against measured oxides. That one was 1.6 to 1.8 times too high for five of nine films with much La or Zr, and only 0.4 to 0.6 of the four highest measured constants, those of Nb₂O₅, SrTa₂O₆, LaLuO₃ and a bismuth borate.", "electronic_dielectric_constant": 2.37, "static_dielectric_constant": 4.5, "mean_born_charges_e": {"Mg": 1.96, "N": -1.91, "O": -1.65, "Si": 3.14}}, "run_times": ["r²SCAN+rVV10 relaxation, perturbation theory with a field and Allen–Feldman sums in our DFT code (99 atoms): 385 s on 16 vCPUs (AMD EPYC)."]}